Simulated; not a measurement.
{"step": "H2O* → OH* + H*", "covered_by": "hfac*, 3 in the cell, or 1.7 a nm²", "abbreviations": {"hfac": "hexafluoroacetylacetonate, C5HO2F6"}, "face": "Rh(211)", "about": "Part of a network of reactions for the thermal atomic layer deposition of Rh on itself. The slab was cut from the crystal at rev-vdW-DF2's lattice (a = 3.811 Å), and is 8.4 Å thick, with its lowest 50% of atoms held. It has (111) terraces three atoms wide, between (100) steps. In rev-vdW-DF2's tests of this slab with Cl, CO and an adatom, a finer k-mesh than the energies' moved an energy of adsorption by up to 0.02 eV (1.3%), a wider cell (where the site was the same) by 0.006 eV (0.4%), and more held layers by 0.03 eV (1.7%), where the percentages are of those energies' mean size. The clean slab has no moment in rev-vdW-DF2, but r²SCAN+rVV10 has a magnetic state that is 2 meV an atom lower, which isn't used.", "method": "Plane-wave PAW DFT in our DFT code. rev-vdW-DF2 made the structures and vibrations, from starts that learned potentials proposed, and r²SCAN+rVV10, optB88-vdW and RPBE are single points on those structures. optB88-vdW is close kin to rev-vdW-DF2, so their agreement shows little. RPBE has no dispersion, so it binds large fragments too weakly, to the slab and to each other. A star marks what is adsorbed. Energies are electronic, with no zero-point energy unless they say so. PET-MAD ran with D3 dispersion. The slab is Rh120, with its lowest 60 atoms held, in a cell of 1.78 nm² by 27.5 Å, with a dipole correction. Its k-mesh is 2×2 shifted for structures and 2×2 shifted for energies, which are extrapolated from a Gaussian smearing of 0.2 eV. Each energy had a search for lower electronic states. rev-vdW-DF2's also tested for a magnet, and the other methods have spin only where it found one. In a bond or a structure the slab's atoms are marked (s) and the layer's (l), and z is from the slab's highest atom under the layer alone. Atoms count as bonded within 1.22 times the sum of their covalent radii plus 0.1 Å, and hollows of different stacking aren't told apart. Wavenumbers are with the slab held still, so by the reduced mass the stretch of a bond to one of its atoms is too low, by up to about half where that atom is much the lighter. The layer is held still too, so the stretch of a heavy atom's bond to one of its light atoms can be several times too low. The layer's copies are spectators, and whatever the equation names is added to them. Every structure has that same count, which stay whole on the slab but are arranged anew, and its energy is taken against the layer alone, as its own search arranged it, which needn't be the lowest way. What is added can squeeze the spectators into the rest of a small cell, which can cost more than on a wide face at this coverage. Only a metal atom that is added, bare or in a complex, may bond to spectators, and not if one of its ligands is their like. Any other bond to one counts as another species, and so as another step. Whether such a layer would form, or last at a process's temperature, isn't tested here. Each reactant and product is at its lowest found, in a cell of its own with the whole layer.", "the_layer_alone_in_rev-vdW-DF2": {"copies_by_their_bonds": {"C to 1 Rh (×2); O to 1 Rh (×2)": 3}}, "search": "The learned potential PET-MAD began 18 scans and 40 guesses with the bonds half made, tried tops in 64 further arrangements of the spectators, and refined the lowest. DFT tried 3 of its lowest paths, and a lower one may exist. Moves between sites, of the spectators too, are taken to be faster than the step.", "known_errors": ["Against 15 barriers of small molecules on Ru, Rh, Ir and NiAl, derived from measurements (three are those of functionals that match molecular beams, one of them RPBE), the mean absolute error was 0.41 eV (46% of the mean size) in rev-vdW-DF2, 0.50 (55%) in r²SCAN+rVV10, 0.35 (39%) in optB88-vdW and 0.16 (18%) in RPBE. On average rev-vdW-DF2 put the 7 from the gas 0.56 eV (77%) too low, the 5 splittings on the surface 0.29 eV (31%) too low and the 3 recombinations 0.28 eV (22%) too high. In rev-vdW-DF2, 29 differences between them of over 0.2 eV (0.87 on average) were 58% off, and 86% had the right sign. So rev-vdW-DF2 missed our pass mark (0.2 eV and 25%, with differences under 50% off and 85% right in sign). RPBE met it. Trends between faces are barely tested. No measured case had a halogen, a precursor or a large ligand, or was on Mo or a silicide.", "That check is of clean faces. Among spectators only two values were checked, water's binding among O on Ru and CO's barrier to burning among O on Rh (with 0.44 of a layer, against the measured 0.5), and the mean absolute error was 0.18 eV (20% of the mean size) in rev-vdW-DF2, 0.33 (37%) in r²SCAN+rVV10, 0.18 (21%) in optB88-vdW and 0.27 (30%) in RPBE. These are too few for a pass.", "A lower arrangement may exist. A fragment that is no step's reactant has seldom had such a start.", "Of 161 random states and tops on covered faces, a search twice as long from another seed found one lower by over 0.1 eV for 29 (18%), by 1.12 eV at most, and only a higher one for 25. It found one for 1 of the 2 that had none.", "In 14 random cases with no spin in the narrower cells, VASP's r²SCAN+rVV10 gave the saddles' heights over their two ends within 0.008 eV of this program's on average (1.0% of their mean size), and 0.04 eV at worst."], "outcome": "The top is a saddle that was converged on DFT's forces, with a negative curvature along its mode. DFT relaxations from its two sides gave the structures before and after it. Those could stop at 0.05 eV/Å, so either may be a shelf and no true minimum.", "top_above_the_reactants_eV": {"covered": {"rev-vdW-DF2": 1.09, "r²SCAN+rVV10": 1.17, "optB88-vdW": 1.13, "RPBE": 1.11, "range": "0.08 eV, 7% of their mean size (0.08 eV without RPBE)"}, "clean": {"rev-vdW-DF2": 0.64, "r²SCAN+rVV10": 0.65, "optB88-vdW": 0.69, "RPBE": 0.86}}, "top_above_the_free_molecule_eV": {"covered": {"rev-vdW-DF2": 0.03, "r²SCAN+rVV10": -0.04, "optB88-vdW": 0.04, "RPBE": 0.59, "range": "0.63 eV, 360% of their mean size (0.08 eV without RPBE)", "signs": "differ"}, "clean": {"rev-vdW-DF2": -0.01, "r²SCAN+rVV10": -0.15, "optB88-vdW": 0.04, "RPBE": 0.63}}, "top_above_the_products_eV": {"covered": {"rev-vdW-DF2": 1.17, "r²SCAN+rVV10": 1.3, "optB88-vdW": 1.19, "RPBE": 1.21, "range": "0.13 eV, 11% of their mean size (0.13 eV without RPBE)"}, "clean": {"rev-vdW-DF2": 1.13, "r²SCAN+rVV10": 1.23, "optB88-vdW": 1.18, "RPBE": 1.26}}, "reaction_energy_eV": {"covered": {"rev-vdW-DF2": -0.08, "r²SCAN+rVV10": -0.14, "optB88-vdW": -0.06, "RPBE": -0.1, "range": "0.08 eV, of values near zero (0.08 eV without RPBE)", "signs": "agree"}, "clean": {"rev-vdW-DF2": -0.49, "r²SCAN+rVV10": -0.58, "optB88-vdW": -0.49, "RPBE": -0.4}}, "rise_of_the_top_from_the_clean_face_eV": {"rev-vdW-DF2": 0.04, "r²SCAN+rVV10": 0.11, "optB88-vdW": 0.0, "RPBE": -0.04, "range": "0.15 eV, of values near zero (0.11 eV without RPBE)", "signs": "differ, but only by RPBE's"}, "rates": {"about": "By transition-state theory, at kT/h over the highest in free energy of the top and the two sides, with no tunnelling, diffusion or count of equivalent paths. Where two fragments meet, a constant is per site, and is to be multiplied by both coverages. The adsorbate's atoms vibrate harmonically on a rigid slab, with imaginary modes and those under 50 cm⁻¹ raised to that, which understates the entropy of what is loosely bound. They leave out the layer's own vibrations and the entropy of its arrangements.", "°C": [200, 300, 400], "forward": {"rev-vdW-DF2_zero_point_change_to_the_top_eV": -0.21, "rev-vdW-DF2_prefactor_over_the_top_at_300_°C_per_s": "7.6e+12", "log10_rate_constant_per_s": {"rev-vdW-DF2": [3.5, 5.2, 6.4], "r²SCAN+rVV10": [2.7, 4.5, 5.8], "optB88-vdW": [3.1, 4.8, 6.1], "RPBE": [3.2, 5.0, 6.2], "range": [0.8, 0.7, 0.6], "range_without_RPBE": [0.8, 0.7, 0.6]}}, "backward": {"rev-vdW-DF2_zero_point_change_to_the_top_eV": -0.06, "rev-vdW-DF2_prefactor_over_the_top_at_300_°C_per_s": "9.2e+12", "log10_rate_constant_per_s": {"rev-vdW-DF2": [1.1, 3.2, 4.7], "r²SCAN+rVV10": [-0.3, 2.1, 3.7], "optB88-vdW": [0.9, 3.0, 4.5], "RPBE": [0.7, 2.9, 4.4], "range": [1.4, 1.1, 1.0], "range_without_RPBE": [1.4, 1.1, 1.0]}}, "from_the_gas": {"about": "Of an ideal gas that is trapped at every collision, and then either leaves or takes this step, on 15 sites a nm². It assumes a free way to where the path begins, which may be a ready hole in the layer, so the real chance may be orders of magnitude lower.", "collisions_per_site_and_s_at_10_Pa": [19000.0, 17000.0, 16000.0], "log10_chance_per_collision_if_the_way_in_is_free": {"rev-vdW-DF2": [-2.3, -2.4, -2.4], "r²SCAN+rVV10": [-1.6, -1.8, -1.9], "optB88-vdW": [-2.4, -2.5, -2.5], "RPBE": [-8.3, -7.3, -6.6], "range": [6.7, 5.5, 4.7], "range_without_RPBE": [0.8, 0.7, 0.6]}}}, "in_rev-vdW-DF2": {"apart": {"H2O*": "O to 1 Rh", "H*": "H to 2 Rh", "OH*": "O to 2 Rh"}, "along_the_path": {"before": {"eV_against_the_top_on_the_structures_mesh": -1.09, "parting_O1–H3_Å": 0.98, "bonded": "O to 1 Rh"}, "top": {"eV_against_the_top_on_the_structures_mesh": 0.0, "parting_O1–H3_Å": 1.57, "bonded": "O to 1 Rh; H to 1 Rh"}, "after": {"eV_against_the_top_on_the_structures_mesh": -0.51, "parting_O1–H3_Å": 3.36, "bonded": "O to 1 Rh; H to 3 Rh"}}, "at_the_top": {"bonds_to_the_slab_Å": {"O1–Rh(s)": [2.0], "H3–Rh(s)": [1.69]}, "own_bonds_Å": {"O1–H2": 0.99}, "bader_charge_e": -0.2, "bader_charges_e": {"O1": -0.94, "H2": 0.57, "H3": 0.16}, "work_function_eV": {"the_layer_alone": 5.87, "with_it": 5.88}, "wavenumbers_cm-1": "697i 123 208 429 481 746 830 1146 3487", "to_the_nearest_spectators_Å": ["H2–O(l) 2.10", "O1–F(l) 3.16", "H3–H(l) 4.05"], "structure_Å": "O1 0.00 0.00 1.47; H2 0.17 -0.88 1.87; H3 1.00 0.13 0.26; Rh(s) -1.26 -0.28 -0.06; Rh(s) 0.93 0.15 -1.42; O(l) 0.03 -2.98 1.92; F(l) 2.31 1.44 3.07; H(l) 4.17 -1.41 2.27"}}, "notes": ["Some of the clean face's values are from a cell of another width."], "doubts": ["The barrier to getting through the layer from the gas has no estimate here, and may be what limits this step."], "notes_on_the_results": {"doubts": ["The top is taken against the reactant's rearranged layer too."]}, "run_times": ["a search for a fragment's layers with the learned potential PET-MAD (218 atoms): 7,872 s on 16 vCPUs (AMD EPYC).", "anneals by molecular dynamics, and relaxations with a learned potential, and not DFT (162 atoms): 142 s on one shared H100.", "relaxations with a learned potential, and not DFT (162 atoms): 3 s on one shared H100.", "rev-vdW-DF2 relaxation of a slab in our DFT code, 5 runs (162 atoms): 312 to 812 s each on 16 vCPUs (AMD EPYC).", "rev-vdW-DF2 single point on a slab in our DFT code, with a search for lower electronic states, 5 runs (162 to 165 atoms): 86 to 2,588 s each on 16 vCPUs (AMD EPYC, Intel Xeon).", "a search for a fragment's poses with the learned potential PET-MAD (123 atoms): 554 s on 16 vCPUs (Intel Xeon).", "a search for a step's saddles with the learned potential PET-MAD, 2 runs (123 to 165 atoms): 2,036 to 3,549 s each on 16 vCPUs (AMD EPYC).", "a search for a fragment's poses among spectators with the learned potential PET-MAD (165 atoms): 767 s on 16 vCPUs (AMD EPYC).", "rev-vdW-DF2 search for a saddle and its ends in our DFT code, with the learned potential PET-MAD choosing the steps (165 atoms): 3,323 s on 16 vCPUs (AMD EPYC).", "r²SCAN+rVV10 single point on a slab in our DFT code, with a search for lower electronic states, 3 runs (162 to 165 atoms): 375 to 708 s each on 16 vCPUs (AMD EPYC, Intel Xeon).", "optB88-vdW single point on a slab in our DFT code, with a search for lower electronic states, 3 runs (162 to 165 atoms): 133 to 181 s each on 16 vCPUs (AMD EPYC, Intel Xeon).", "RPBE single point on a slab in our DFT code, with a search for lower electronic states, 3 runs (162 to 165 atoms): 92 to 114 s each on 16 vCPUs (AMD EPYC).", "rev-vdW-DF2 force constants of an adsorbate by finite differences in our DFT code (165 atoms): 976 s on 16 vCPUs (AMD EPYC)."]}